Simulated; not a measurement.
{"formula": "VRu3Ga2", "space_group": "P4/mmm", "property": "electric field gradients and quadrupole couplings", "method": {"name": "r²SCAN", "program": "dft", "known_error": "In our tests on 74 crystals, 83 quadrupole couplings of various elements lay typically 10% from the measured ones, and within 25% four times in five, though small ones can be far off."}, "notes": ["The gradients are for atoms at rest. Vzz is the tensor's principal value of largest size. A coupling is the size of eQVzz/h, for the isotope's tabulated quadrupole moment Q (Stone, IAEA, INDC(NDS)-0833, 2021). A site's number counts its element's sites in the structure's order."], "caution": "Some of these results are doubtful; see the notes after them.", "structure": {"cell": {"a": 3.005, "c": 8.922}, "sites": [["V", "1a", 0, 0, 0], ["Ru", "1d", 0.5, 0.5, 0.5], ["Ru", "2h", 0.5, 0.5, 0.1613], ["Ga", "2g", 0, 0, 0.336]], "relaxed_in": "r²SCAN", "starting_structure": "a calculated one from the Alexandria database"}, "values": {"sites": {"V": {"Vzz_1e21_V_per_m2": 2.05, "asymmetry": 0.0, "isotope": "51V", "quadrupole_coupling_size_MHz": 2.58, "highest_NQR_line_MHz": 0.553}, "Ru1": {"Vzz_1e21_V_per_m2": -0.47, "asymmetry": 0.0, "isotope": "101Ru", "quadrupole_coupling_size_MHz": 5.23, "highest_NQR_line_MHz": 1.57}, "Ru2": {"Vzz_1e21_V_per_m2": -5.74, "asymmetry": 0.0, "isotope": "101Ru", "quadrupole_coupling_size_MHz": 63.8, "highest_NQR_line_MHz": 19.1}, "Ga": {"Vzz_1e21_V_per_m2": -0.84, "asymmetry": 0.0, "Vzz_axis": "along c", "isotope": "69Ga", "quadrupole_coupling_size_MHz": 3.46, "highest_NQR_line_MHz": 1.73}}}, "ground_state": {"method": "r²SCAN", "program": "dft", "energy_above_hull_meV_per_atom": 46, "magnetic_order": "none"}, "notes_on_the_results": {"notes": ["By Löwdin's projections, Ga's p orbital along the axis of Vzz holds 0.79 electrons, and the two across it 0.73 each on average. These counts move charge from anions to cations, so they compare only between sites with like neighbours, and to about 0.03 electron. In our tests an imbalance of under 0.2 electron followed the gradient poorly.", "At V, Ru1 and Ru2, a coarser mesh of k-points may change the gradient by up to a quarter, or by 0.04 × 10²¹ V/m² where it is small."]}, "run_times": {"this_property": ["r²SCAN single point with electric field gradients (6 atoms, 4,704 k-points): 10 s on 16 vCPUs (AMD EPYC).", "r²SCAN single point with electric field gradients (6 atoms, 2,250 k-points): 22 s on 4 vCPUs (AMD EPYC).", "r²SCAN single point (6 atoms, 1,024 k-points): 9 s on 4 vCPUs (AMD EPYC).", "Together these used 4.7 vCPU-minutes."]}}